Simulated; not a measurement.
{"formula": "K2Co3S4", "space_group": "Fmmm", "property": "effective masses", "method": {"name": "r²SCAN without spin–orbit coupling or phonons, as the bare bands' conductivity masses, averaged over each edge's carriers at 300 K", "program": "The DFT code and BoltzTraP2 26.3.1", "known_error": "We have no test on magnets or on bands as narrow as its holes', whose masses depend strongly on the functional, and whose real carriers often hop as small polarons."}, "notes": ["A carrier's mass is the harmonic mean over directions.", "The distance to the next band is the least at one k-point, among the states within 0.1 eV of the edge.", "A density-of-states mass is that of one band with both spins which would hold as many carriers.", "The moments are held in their order, which a real crystal may have lost at 300 K. Another order, even of nearly the same energy, can halve or double a heavy mass.", "Coordinates of k are in the reciprocal axes of the conventional cell.", "The remaining notes are on the crystal's structure and ground state.", "r²SCAN can choose the wrong magnetic order, or give one to a crystal that really has none."], "caution": "Some of these results are doubtful; see the notes after them.", "values": {"electron_mass_mₑ": 1.2, "electron_masses_by_direction_mₑ": {"along a": 0.79, "along c": 1.3, "along b": 2.2}, "electron_density_of_states_mass_mₑ": 1.4, "effective_density_of_conduction_states_at_300_K_per_cm3": 4.1e+19, "conduction_bottom_at": "near k = (0.41, 0.02, 1)", "distance_to_the_next_conduction_band_of_its_spin_eV": 0.38, "distance_to_the_conduction_bottom_of_the_other_spin_eV": 0.13, "hole_mass_mₑ": 6.6, "hole_masses_by_direction_mₑ": {"along b": 3.5, "along a": 6.7, "along c": 45}, "hole_density_of_states_mass_mₑ": 7.6, "effective_density_of_valence_states_at_300_K_per_cm3": 5.2e+20, "valence_top_at": "near k = (0.72, 0, 0)", "distance_to_the_next_valence_band_of_its_spin_eV": 0.0, "distance_to_the_valence_top_of_the_other_spin_eV": 0.19}, "structure": {"cell": {"a": 5.678, "b": 9.705, "c": 13.4}, "sites": [["K", "8i", 0, 0, 0.3411], ["Co", "4a", 0, 0, 0], ["Co", "8e", 0.25, 0.25, 0], ["S", "16m", 0, 0.1668, 0.11]], "relaxed_in": "r²SCAN", "starting_structure": "a calculated one from the Alexandria database"}, "ground_state": {"method": "r²SCAN", "program": "dft", "energy_above_hull_meV_per_atom": 28, "magnetic_order": "ferromagnetic", "kind_of_order_is_decided_in_this_method": false}, "notes_on_the_results": {"notes": ["HSE06 puts the valence top in the other spin, so the holes' masses may differ from these.", "The gap of these bands, 1.22 eV, is well under HSE06's, 2.41, but HSE06 can overstate the gaps of such compounds, so either may be the nearer.", "The remaining notes are on the crystal's structure and ground state.", "The crystal lies 28 meV per atom above another structure of this formula, one built by analogy with a form of K₂Mn₃S₄, in space group P2/c.", "The magnetic order is undecided, since the lowest states are too close to rank with confidence.", "The gap depends on the order: in r²SCAN and on the same k-points, another state, with opposed spins and no net moment, has a gap that is 0.14 eV wider.", "Without a U, the gap in r²SCAN of a compound with moments on an open d shell can be several times too narrow."]}, "run_times": {"this_property": ["r²SCAN single point with band energies, 5 runs (9 atoms, 240 k-points, spin-polarised): from 11 s (bands at 66 k-points) to 43 s (bands at 278 k-points) on 16 vCPUs, summing to 1.7 min.", "r²SCAN single point with band energies (9 atoms, 240 k-points, bands at 2 k-points, spin-polarised): 20 s on 4 vCPUs (Intel Xeon).", "BoltzTraP2, band interpolation and Boltzmann transport (9 atoms, 13 bands, 567 irreducible k-points): 16 s on 4 vCPUs (AMD EPYC).", "Together these used 30 vCPU-minutes."]}}